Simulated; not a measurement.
{"formula": "V5Zn2C3", "space_group": "R-3m", "property": "electric field gradients and quadrupole couplings", "method": {"name": "r²SCAN", "program": "dft", "known_error": "In our tests on 74 crystals, 83 quadrupole couplings of various elements lay typically 10% from the measured ones, and within 25% four times in five, though small ones can be far off."}, "notes": ["The gradients are for atoms at rest. Vzz is the tensor's principal value of largest size. A coupling is the size of eQVzz/h, for the isotope's tabulated quadrupole moment Q (Stone, IAEA, INDC(NDS)-0833, 2021). A site's number counts its element's sites in the structure's order."], "caution": "Some of these results are doubtful; see the notes after them.", "structure": {"cell": {"a": 2.918, "c": 45.854}, "sites": [["V", "3a", 0, 0, 0], ["V", "6c", 0, 0, 0.1903], ["V", "6c", 0, 0, 0.2841], ["Zn", "6c", 0, 0, 0.0963], ["C", "3b", 0, 0, 0.5], ["C", "6c", 0, 0, 0.3605]], "relaxed_in": "r²SCAN", "starting_structure": "a calculated one, made by putting other elements into a structure from the Materials Project or the Crystallography Open Database and relaxing it with the learned potential PET-OMat"}, "values": {"sites": {"V1": {"Vzz_1e21_V_per_m2": -1.14, "asymmetry": 0.0, "Vzz_axis": "along c", "isotope": "51V", "quadrupole_coupling_size_MHz": 1.43, "highest_NQR_line_MHz": 0.307}, "V2": {"Vzz_1e21_V_per_m2": 1.67, "asymmetry": 0.0, "Vzz_axis": "along c", "isotope": "51V", "quadrupole_coupling_size_MHz": 2.1, "highest_NQR_line_MHz": 0.449}, "V3": {"Vzz_1e21_V_per_m2": 1.98, "asymmetry": 0.0, "Vzz_axis": "along c", "isotope": "51V", "quadrupole_coupling_size_MHz": 2.49, "highest_NQR_line_MHz": 0.533}, "Zn": {"Vzz_1e21_V_per_m2": -6.13, "asymmetry": 0.0, "isotope": "67Zn", "quadrupole_coupling_size_MHz": 18.1, "highest_NQR_line_MHz": 5.43}, "C1": {"Vzz_1e21_V_per_m2": 0.16, "asymmetry": 0.0}, "C2": {"Vzz_1e21_V_per_m2": 0.41, "asymmetry": 0.0}}}, "ground_state": {"method": "r²SCAN", "program": "dft", "energy_above_hull_meV_per_atom": 16, "magnetic_order": "none"}, "notes_on_the_results": {"notes": ["By Löwdin's projections, V1's d orbitals hold 3.84 electrons, and dxy + dx²−y² − (dxz + dyz)/2 − dz² is 0.00, with z along the axis of Vzz; V2's d orbitals hold 3.97 electrons, and dxy + dx²−y² − (dxz + dyz)/2 − dz² is −0.03, with z along the axis of Vzz; V3's d orbitals hold 3.97 electrons, and dxy + dx²−y² − (dxz + dyz)/2 − dz² is −0.10, with z along the axis of Vzz. These counts move charge from anions to cations, so they compare only between sites with like neighbours, and to about 0.03 electron. A positive imbalance makes Vzz more positive, but uneven p orbitals, which aren't counted, often outweigh it.", "At Zn, C1 and C2, a coarser mesh of k-points may change the gradient by up to a quarter, or by 0.04 × 10²¹ V/m² where it is small."]}, "run_times": {"this_property": ["r²SCAN single point with electric field gradients, 2 runs (10 atoms): 14 s (1,936 k-points) and 23 s (4,096 k-points) on 16 vCPUs (AMD EPYC).", "r²SCAN single point (10 atoms, 968 k-points): 33 s on 4 vCPUs (AMD EPYC).", "Together these used 12 vCPU-minutes."]}}